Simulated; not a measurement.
{"formula": "LaNi6Ge4", "space_group": "P-6m2", "property": "Bader charges", "method": {"name": "r²SCAN, with Bader's analysis of the density", "program": "our DFT code", "known_error": "In our tests on over 100 crystals, our DFT code's and VASP's mean charges of an element differed by 0.01 e in the median, and by about 0.3 e at most, in perchlorates, where our DFT code's match a calculation with all the electrons."}, "notes": ["Sites are numbered by element in the order of the structure's list, and are given only where an element's atoms differ by 0.05 e or more.", "A Bader charge is not an oxidation state: in a salt it's usually smaller, and in an alloy it also counts how the atoms share the space.", "Our own script averages the atoms' charges, and gives any maximum of the density on a bond between two like atoms of a non-metal or metalloid to those atoms.", "Electrons between the atoms, as in an electride, count as an atom's unless the density has a maximum there."], "structure": {"cell": {"a": 6.785, "c": 3.859}, "sites": [["La", "1a", 0, 0, 0], ["Ni", "3j", 0.5377, 0.4623, 0], ["Ni", "3k", 0.2081, 0.7919, 0.5], ["Ge", "1c", "1/3", "2/3", 0], ["Ge", "3k", 0.8031, 0.1969, 0.5]], "relaxed_in": "r²SCAN", "starting_structure": "a calculated one from the Alexandria database"}, "values": {"mean_charges_e": {"La": 1.47, "Ni": -0.15, "Ge": -0.15}, "charges_of_unlike_sites_e": {"Ni1": -0.1, "Ni2": -0.19, "Ge1": -0.06, "Ge2": -0.18}, "mean_basin_volumes_Å3": {"La": 19.4, "Ni": 12.4, "Ge": 15.0}}, "ground_state": {"method": "r²SCAN", "program": "our DFT code", "energy_above_hull_meV_per_atom": 42, "magnetic_order": "none"}, "run_times": {"this_property": ["Our DFT code, r²SCAN single point with Bader charges (11 atoms, 832 k-points): 54 s on 4 vCPUs (AMD EPYC)."]}}